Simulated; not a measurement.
{"material": "amorphous Ge₂₁As₉Te₄₇.₆Se₂₂.₄", "family": "chalcogenide glasses", "design": {"Ge": 21, "As": 9, "Sb": 0, "Si": 0, "Ga": 0, "chalcogens": {"Te": 68, "Se": 32}}, "nominal_atomic_percent": {"Ge": 21, "As": 9, "Te": 47.6, "Se": 22.4}, "method": "A learned potential (a NEP fitted to r²SCAN-D3) cooled 16 melts of about 400 atoms from 1400 K at 0.5 K/ps in LAMMPS. The melts were cooled under 0.1 GPa, which was then released. The densities and neighbours are the potential's, at 300 K, over the 16 that stayed amorphous. The mean coordination counts an atom's neighbours, which lie within 1.18 times the sum of the covalent radii. The neighbours are counted in the same way. The rest are means over small cells, which the potential quenched faster. r²SCAN-D3 in the DFT code relaxed the atoms without spin, in a cell whose volume the potential had set, and HSE06 was run on the result. A gap lies between a cell's highest filled and lowest empty levels at Γ. The gap without tail states leaves about four orbitals per hundred atoms out of each band. The formation energy is from the elements' crystals, with no correction. The quench is many orders of magnitude faster than any real melt's, and the glass has no hydrogen or pores, so a deposited film may be denser or lighter. This composition may crystallise or unmix when it is really melted. In tests r²SCAN-D3 lowered the potential's resting cells by 20 to 75 meV/atom, so the potential's structures are approximate.", "check_against_measurements": {"summary": "This method's density was compared with 44 bulk chalcogenide glasses. It was 5% low on average and 12% low at worst, and a change between any two was off by 4.4% (root mean square). Between like glasses of one series it did no better than keeping the volume of an atom constant. The error follows the composition, for a reason that is unchecked. Ge–As–Se glasses with at most 25% Ge and at least 60% Se were 6 to 10% too light and GeS₂ 12%, while selenides with 33 to 40% Ge were within 2%, glasses with Ga within about 3%, and tellurides 0 to 5% too light. The number density is the same quantity over the known mean mass, so it has the same errors. No deposited film was compared, and nor was any gap, formation energy or coordination number.", "properties": {"density": {"bar": "met", "least_change_taken_as_resolved": "13%"}, "number density": {"bar": "met", "least_change_taken_as_resolved": "13%"}}}, "density_g_per_cm3": {"mean": 4.923, "standard_error": 0.008}, "atoms_per_nm3": {"mean": 29.519, "standard_error": 0.044}, "mean_coordination": {"mean": 2.581, "standard_error": 0.005}, "formation_energy_ev_per_atom": {"mean": 0.002, "standard_error": 0.004}, "r2scan_gap_ev": {"mean": 0.494, "standard_error": 0.068}, "r2scan_gap_without_tail_states_ev": {"mean": 1.085, "standard_error": 0.032}, "hse06_gap_ev": {"mean": 0.776, "standard_error": 0.101}, "hse06_gap_without_tail_states_ev": {"mean": 1.477, "standard_error": 0.039}, "each_glass_density_g_per_cm3": [4.965, 4.91, 4.894, 4.895, 4.908, 4.943, 4.964, 4.886, 4.942, 4.886, 4.954, 4.957, 4.878, 4.935, 4.933, 4.909], "neighbours": {"As": {"As": {"number": 0.347, "distance_angstrom": 2.537}, "Ge": {"number": 0.349, "distance_angstrom": 2.5}, "Se": {"number": 0.682, "distance_angstrom": 2.428}, "Te": {"number": 1.632, "distance_angstrom": 2.67}}, "Ge": {"As": {"number": 0.15, "distance_angstrom": 2.5}, "Ge": {"number": 0.137, "distance_angstrom": 2.519}, "Se": {"number": 1.751, "distance_angstrom": 2.405}, "Te": {"number": 1.9, "distance_angstrom": 2.645}}, "Se": {"As": {"number": 0.274, "distance_angstrom": 2.428}, "Ge": {"number": 1.642, "distance_angstrom": 2.405}, "Te": {"number": 0.114, "distance_angstrom": 2.626}}, "Te": {"As": {"number": 0.309, "distance_angstrom": 2.67}, "Ge": {"number": 0.838, "distance_angstrom": 2.645}, "Se": {"number": 0.053, "distance_angstrom": 2.626}, "Te": {"number": 0.962, "distance_angstrom": 2.847}}}, "small_cells": {"asked": 6, "relaxed": 6, "with_hse06": 6, "whose_relaxation_ended_early": 0, "with_crystalline_order": 0}, "run_times": ["a learned potential's quench at 0.5 K/ps in LAMMPS, 4 melts to a run, 4 runs (399 to 401 atoms): 6,162 to 6,342 s each on 4 vCPUs (AMD EPYC).", "a learned potential's quench of 6 small cells in LAMMPS (82 atoms): 217 s on 4 vCPUs (AMD EPYC).", "r²SCAN-D3 relaxation, 6 runs (79 to 82 atoms): 153 to 614 s each on 16 vCPUs (Intel Xeon).", "r²SCAN-D3 single point, 6 runs (79 to 82 atoms): 12 to 32 s each on 16 vCPUs (Intel Xeon).", "HSE06 single point, 6 runs (79 to 82 atoms): 40 to 104 s each on 16 vCPUs (AMD EPYC, Intel Xeon)."]}